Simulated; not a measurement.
{"formula": "ErNiSi3", "space_group": "Cmmm", "property": "surface energy and work function", "of": {"face": "(0 0 1)", "terminations": ["NiSi2, with ErSi at 1.96 Å beneath it as cut", "ErSi, with NiSi2 at 1.96 Å beneath it as cut"]}, "method": {"name": "r²SCAN on a slab", "program": "our DFT code", "known_error": "In our r²SCAN tests, work functions were 0.2 eV too low on average and up to 0.7 (37 faces of 16 crystals), and five elements' mean surface energies within 21% of measurement; compounds' are untested."}, "notes": ["The slab has no spin, so any moment that Ni would take up at the face is left out.", "The surface stress is rough: in our test on one face of a metal, it went from 0.8 to 1.9 N/m with the mesh and the thickness.", "The cut breaks 19.7 Er–Si (2.95 to 3.07 Å), 9.8 Er–Ni (3.02 Å) and 4.9 Ni–Si (2.26 Å) bonds per nm², for the two new faces together.", "The slab's two sides differ, so its energy and stress are their means, and any pair of numbers is in the order of the terminations.", "The slab is bare and stoichiometric. A learned potential (PET-OMat) chose its cut and starting positions, from which r²SCAN relaxed it, with its middle held. A reconstruction may have been missed, and no other thickness was tried.", "The remaining notes are on the crystal's structure and ground state.", "Er is calculated as trivalent, with its 4f electrons held in the core, so their moment and levels are left out. Its PAW file is pslibrary's, regenerated with an added f projector that was set by agreement with VASP."], "values": {"mean_surface_energy_J_per_m2": 1.83, "work_function_eV": [5.17, 3.81], "mean_tensile_surface_stress_averaged_over_directions_N_per_m": 1.4, "outer_atoms_move_out_from_slab_middle_A": [{"Ni": -0.11, "Si": {"least": -0.1, "greatest": 0.21}}, {"Er": -0.02, "Si": 0.03}]}, "structure": {"cell": {"a": 3.899, "b": 20.847, "c": 3.918}, "sites": [["Er", "4i", 0, 0.1688, 0], ["Ni", "4j", 0, 0.3894, 0.5], ["Si", "4i", 0, 0.4436, 0], ["Si", "4j", 0, 0.0565, 0.5], ["Si", "4j", 0, 0.2822, 0.5]], "relaxed_in": "r²SCAN", "starting_structure": "a measured one from the Crystallography Open Database", "slab": {"atoms": 30, "thickness_A": 11.8, "surface_cell": {"a": 3.9, "b": 10.6, "gamma": 100.6}}}, "ground_state": {"method": "r²SCAN", "program": "our DFT code", "energy_above_hull_meV_per_atom": 0, "magnetic_order_without_4f_moments": "none"}, "run_times": {"this_property": ["The learned potential PET-OMat, first guess at the structure, which DFT may not use (10 atoms): 10 s on 4 vCPUs (AMD EPYC).", "The learned potential PET-OMat, screening and relaxations of candidate slabs, 3 runs (at most 112 atoms): from 38 s (1 face) to 2.9 min (14 faces) on 16 vCPUs, summing to 4.3 min.", "Our DFT code, r²SCAN relaxation in a fixed cell, 3 runs (cell with vacuum, 5 steps): from 51 s (40 atoms, 49 k-points) to 91 s (40 atoms, 28 k-points) on 16 vCPUs (Intel Xeon), summing to 3.4 min.", "Our DFT code, r²SCAN single point, 6 runs: from 23 s (20 atoms, 700 k-points) to 1.7 min (30 atoms, 84 k-points, cell with vacuum) on 16 vCPUs, summing to 4.5 min.", "Together these used 3.3 vCPU-hours.", "These runs were for 3 cuts of its faces together."]}}